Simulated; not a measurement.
{"formula": "Mn3O(SeO3)3", "space_group": "C2/m", "property": "electric field gradients and quadrupole couplings", "method": {"name": "r²SCAN+U (U = 1.7 eV on Mn)", "program": "dft", "known_error": "In our tests on 74 crystals, none a known magnet or with a U, 83 quadrupole couplings lay typically 10% from the measured ones, but small ones can be far off, and in four salts with nearly degenerate d orbitals Fe's Mössbauer splittings were mostly 1.6 to 3 times too large."}, "notes": ["The gradients are for atoms at rest. Vzz is the tensor's principal value of largest size. A coupling is the size of eQVzz/h, for the isotope's tabulated quadrupole moment Q (Stone, IAEA, INDC(NDS)-0833, 2021). A site's number counts its element's sites in the structure's order.", "The gradients are those of the magnetic state, whose order, uneven filling of the orbitals or slight distortion can give a site a gradient or an asymmetry that the structure's symmetry forbids. Where it makes a site's atoms differ, the largest is given. An NQR line leaves out the hyperfine field of that order, which would split it.", "The remaining notes are on the crystal's structure and ground state.", "r²SCAN+U can choose the wrong magnetic order, or give one to a crystal that really has none."], "caution": "Some of these results are doubtful; see the notes after them.", "structure": {"cell": {"a": 15.663, "b": 6.687, "c": 9.737, "beta": 118.85}, "sites": [["Mn", "4e", 0.25, 0.25, 0], ["Mn", "4f", 0.25, 0.25, 0.5], ["Mn", "4i", 0.1162, 0, 0.0846], ["Se", "4i", 0.0276, 0, 0.3337], ["Se", "4i", 0.3619, 0, 0.3275], ["Se", "4i", 0.3893, 0, 0.8294], ["O", "4i", 0.0159, 0, 0.1417], ["O", "4i", 0.1926, 0, 0.9861], ["O", "4i", 0.2503, 0, 0.3285], ["O", "4i", 0.285, 0, 0.6546], ["O", "8j", 0.1004, 0.2001, 0.4087], ["O", "8j", 0.1342, 0.3041, 0.0795], ["O", "8j", 0.1501, 0.2992, 0.7867]], "relaxed_in": "r²SCAN+U (U = 1.7 eV on Mn)", "starting_structure": "a calculated one from the Materials Project"}, "values": {"sites": {"Mn1": {"Vzz_1e21_V_per_m2": 3.52, "asymmetry": 0.63, "Vzz_axis": "at 84° to its shortest bond (to O)", "isotope": "55Mn", "quadrupole_coupling_size_MHz": 28.1, "highest_NQR_line_MHz": 7.9}, "Mn2": {"Vzz_1e21_V_per_m2": 6.32, "asymmetry": 0.29, "Vzz_axis": "at 86° to its shortest bond (to O)", "isotope": "55Mn", "quadrupole_coupling_size_MHz": 50.4, "highest_NQR_line_MHz": 14.9}, "Mn3": {"Vzz_1e21_V_per_m2": 1.26, "asymmetry": 0.93, "Vzz_axis": "at 20° to its shortest bond (to O)", "isotope": "55Mn", "quadrupole_coupling_size_MHz": 10.1, "highest_NQR_line_MHz": 2.69}, "Se1": {"Vzz_1e21_V_per_m2": -37.6, "asymmetry": 0.33}, "Se2": {"Vzz_1e21_V_per_m2": -37.4, "asymmetry": 0.02}, "Se3": {"Vzz_1e21_V_per_m2": -35.0, "asymmetry": 0.07}, "O1": {"Vzz_1e21_V_per_m2": 12.4, "asymmetry": 0.74, "isotope": "17O", "quadrupole_coupling_size_MHz": 7.69, "highest_NQR_line_MHz": 2.12}, "O2": {"Vzz_1e21_V_per_m2": -8.27, "asymmetry": 0.27, "isotope": "17O", "quadrupole_coupling_size_MHz": 5.12, "highest_NQR_line_MHz": 1.51}, "O3": {"Vzz_1e21_V_per_m2": 13.0, "asymmetry": 0.18, "isotope": "17O", "quadrupole_coupling_size_MHz": 8.08, "highest_NQR_line_MHz": 2.41}, "O4": {"Vzz_1e21_V_per_m2": 13.9, "asymmetry": 0.35, "isotope": "17O", "quadrupole_coupling_size_MHz": 8.58, "highest_NQR_line_MHz": 2.52}, "O5": {"Vzz_1e21_V_per_m2": 13.8, "asymmetry": 0.05, "isotope": "17O", "quadrupole_coupling_size_MHz": 8.55, "highest_NQR_line_MHz": 2.56}, "O6": {"Vzz_1e21_V_per_m2": 14.0, "asymmetry": 0.48, "isotope": "17O", "quadrupole_coupling_size_MHz": 8.66, "highest_NQR_line_MHz": 2.49}, "O7": {"Vzz_1e21_V_per_m2": 13.9, "asymmetry": 0.32, "isotope": "17O", "quadrupole_coupling_size_MHz": 8.63, "highest_NQR_line_MHz": 2.54}}}, "ground_state": {"method": "r²SCAN+U", "program": "dft", "energy_above_hull_meV_per_atom": 0, "magnetic_order": "ferrimagnetic", "kind_of_order_is_decided_in_this_method": false}, "notes_on_the_results": {"notes": ["By Löwdin's projections, Mn1's d orbitals hold 5.00 electrons, and dxy + dx²−y² − (dxz + dyz)/2 − dz² is −0.32, with z along the axis of Vzz; Mn2's d orbitals hold 5.20 electrons, and dxy + dx²−y² − (dxz + dyz)/2 − dz² is +0.03, with z along the axis of Vzz; Mn3's d orbitals hold 5.00 electrons, and dxy + dx²−y² − (dxz + dyz)/2 − dz² is +0.26, with z along the axis of Vzz. These counts move charge from anions to cations, so they compare only between sites with like neighbours, and to about 0.03 electron. A positive imbalance makes Vzz more positive, but uneven p orbitals, which aren't counted, often outweigh it.", "At Se1, Se2, Se3, O1, O2, O3, O4, O5, O6 and O7, a coarser mesh of k-points may change the gradient by up to a quarter, or by 0.04 × 10²¹ V/m² where it is small.", "Where the asymmetry is near 1, Vzz's sign and axis say little.", "The remaining notes are on the crystal's structure and ground state.", "The magnetic order is undecided, since the lowest states are too close to rank with confidence.", "The gap depends on the order: in r²SCAN+U and on the same k-points, another state, with opposed spins and no net moment, has a gap of 0.25 eV.", "The electrons with a U may settle in several states, and this is the lowest that a search found in this cell.", "The crystal comes out as a metal with its U, which suits insulators: a U favours moments, and an order of charges or orbitals that would open a gap can be missed."]}, "run_times": {"this_property": ["r²SCAN+U single point with electric field gradients, 2 runs (32 atoms, spin-polarised): 71 s (120 k-points) and 2.7 min (240 k-points) on 16 vCPUs (AMD EPYC).", "r²SCAN+U single point (32 atoms, 200 k-points, spin-polarised): 2.4 min on 16 vCPUs (AMD EPYC).", "Together these used 1.7 vCPU-hours."]}}